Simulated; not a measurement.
{"film": "NiAl", "face": "NiAl(110)", "precursor": "Ni(Me-amd)2", "co_reactants": ["Al(CH3)3"], "abbreviations": {"HMe-amd": "N,N'-dimethylacetamidine, C4H10N2", "Me-amd": "N,N'-dimethylacetamidinate, C4H9N2"}, "about": "A calculated cycle of thermal atomic layer deposition (ALD), in growth on one face of the film itself, so it says nothing of nucleation on another material. Its values are calculated, and use a measurement only where they say so. The precursor and the process may never have been tried, and volatility wasn't calculated. * marks an adsorbed species, (g) a gas and (s) a solid. Formulas show which atoms are joined, and no multiple bonds.", "caveat": "In rev-vdW-DF2's tests of this slab with Cl, CO and an adatom, a finer k-mesh than the energies' moved an energy of adsorption by up to 0.02 eV (1.2%), a wider cell (where the site was the same) by 0.01 eV (1.1%), and more held layers by 0.04 eV (2.9%), where the percentages are of those energies' mean size.", "series": ["Thermal ALD on NiAl(110) with Al(CH3)3, in which the metal's precursor changes", "Thermal ALD on NiAl(110) from Ni(Me-amd)2, in which the co-reactant changes", "Thermal ALD from Ni(Me-amd)2 and Al(CH3)3, in which the film or its face changes"], "conditions": "Ni(Me-amd)2 at 10 Pa for 2 s, then Al(CH3)3 at 100 Pa for 10 s, each followed by 5 s in vacuum. Single Al(CH3)3 units are in equilibrium with larger molecules, which are taken to land as such units with no barrier.", "method": {"slab": "The slab was cut from the crystal at rev-vdW-DF2's lattice (a = 2.881 Å), and is 6.2 Å thick, with its lowest 50% of atoms held and Al and Ni outermost. In rev-vdW-DF2 it had the lowest surface energy of 8 endings of 5 low-index faces that aren't polar, each in its smallest cell, at chemical potentials midway between those of the film's equilibria with its two neighbouring solids.", "dft": "Plane-wave PAW DFT in our DFT code. Each adsorbed fragment and each step was calculated alone on a slab about 11 to 14 Å wide. Learned potentials proposed poses and paths, and rev-vdW-DF2 gave the structures and the adsorbates' harmonic vibrations. r²SCAN+rVV10, optB88-vdW and RPBE are single points on those. optB88-vdW is close kin to rev-vdW-DF2, so their agreement shows little. RPBE has no dispersion, and can leave a molecule unbound on those structures, which acts as a false barrier to its landing, so its kinetics means little for bulky precursors.", "network": "The steps were listed by rule: the loss of each ligand, the scissions of small fragments, chosen transfers of H and of ligands, and the ways to volatile products. A step outside that list may be faster. A metal complex or silane that any of our cycles doses is taken only in the pose in which it lands, even where a step makes it on the face. Some have a form that is lower by 0.2 to about 2 eV, so such a step can be far too slow. A larger ligand breaks down only by the one or two routes that a rough search with the learned potential PET-MAD found easiest, and takes H in one order. That choice matters: for one Ru precursor, adding other cycles' carbon fragments cut the growth 7 to 600 times, and the precursor's own deposition thousands of times. The co-reactant by itself runs on all this cycle's steps, which depend on the precursor's ligands, so its own deposit, and whether growth counts as self-limited, can differ greatly between cycles on one face.", "rates": "Harmonic transition-state theory, on the adsorbates' own modes less a saddle's lowest, with those under 50 cm⁻¹ raised to that, and ideal gases with their full entropy. There's no tunnelling, and equivalent paths count once. Diffusion and a molecule's landing in its adsorbed state are assumed to have no barrier. An atom joins or leaves a solid, with no barrier, as a bare adatom. On a flat face a lone one usually lies well above the solid, so the last ligand may leave more easily at a real step or island. A metal atom can also do so with one of the face's O, as at a kink, and in a further run with one halogen. Either can give etching, which may or may not be real. Where DFT's layers of a compound film's own elements, or of Al or Zn, gather into islands, atoms also pass straight between those and the solids, which can speed etching as well as growth, though a step's values are a lone adatom's. Other atoms first have to leave theirs.", "simulation": "Our own mean-field rate equations, with 15 sites a nm² and nothing fitted to measurements, ran from the clean face for up to 100 cycles. Residues can go on building up for thousands, so even a growth that isn't marked as still changing may later fall, or stop. By-products never return, one with a metal, Si or B but no C or H leaves no faster than its vapour pressure in that functional allows (where it isn't also a reactant, and the calculated solids and 100 Pa of O2 can make it up; RPBE's is often many powers of ten above the others', and can give false etching), and the face keeps its structure. In a cycle, residues stay on top and block the face, and a solid that their chemical potentials favour is only noted. The precursor was also run by itself, on the steps that all its cycles on this face share, and once more with its metal's carbides, nitrides, oxides and phosphides free to grow and one atomic layer of the film within reach. Any carbon of its own can also become graphite, with no barrier, in a third such run, and in no other. In those three its own O, and its N except on a nitride, are crowded as its other fragments are. No other solid has a surface of its own, so the model can miss the growth of an oxide that ends a real window. The cycles ended sooner only where they repeated exactly, or were very slow to integrate. Any others are marked as still changing if their deposit varied by over 5% plus 0.005 atoms a nm² in the last 30, unless they swing. A swing's mean can depend on the time steps. The metal and each calculated compound of the film's two elements can grow, with no barrier to nucleation or to mixing, though a bare metal atom reaches a compound only through its pure solid, and one atomic layer of the earlier film can react in each cycle, or in the whole of a reactant's run by itself. Many windows rest on that depth. Bare foreign adatoms that are under 1e-20 a site name no solid, unless the face also holds islands of them, or bare carbon chains.", "crowding": "A fragment's binding weakens as in DFT's layers of it, or of one with the same two or more atoms other than H, and steeply beyond the densest, which a small cell can make too sharp for a large ligand. Any other, and NH3, is raised by the layer's spreading pressure times its van der Waals footprint, and if it's volatile by at most its binding. Any attraction in DFT's layers is left out, unless single atoms gather into islands. A gas with a calculated vapour pressure counts as volatile above 1e-4 Pa, a sharp switch that can itself start or stop the growth. Only this cycle's own layers lend their curves, so another cycle on this face may crowd the same fragment differently. A molecule that may lie on top of the layer takes almost no room, so one that evaporates slowly can pile up past a layer. A metal complex's saddle is raised as its reactants are, and any other by the mean of its two sides. There are no hydrogen bonds between unlike species, so NH3 and H2O are hindered too much. In 5678 of our rev-vdW-DF2 calculations of a fragment or a saddle in a layer of another, made after this rule was chosen, the mean rise was 0.52 eV, and 0.80 eV by this rule, whose mean error was 0.50 eV (77% of the rises' mean size). 40% of those layers were of O, CO, Cl or F, and 75% on pure metals. A full layer can jam, since a step's products need their whole size in it, which can give a false lack of growth. Growth can be very sensitive to those sizes: making one residue 7% smaller cut one cycle's a hundredfold, and giving fragments that differ only in H their own sizes, in place of one, moved some onsets by over 200 K, in several functionals alike. The model also assumes that H crowds only H, that bare metal atoms crowd only each other, that a co-reactant's own O, N, halogen, Si, B, Al or Zn species crowd only each other (but for O beside a halide or oxide precursor), and that all the rest crowd each other. In DFT's layers those groups do crowd each other. The assumption stands in for a real layer's defects and for reactions on top of it, so the groups' amounts can add up to more than a real face holds. One further run has a single group. Where a layer was calculated in two cells, and its lone fragment binds more strongly in the wider one than in the narrower, that gain is left out, as is any smaller repulsion."}, "checks_against_measurements": ["This model missed our pass mark against published processes (70% of each outcome right, and temperatures within 50 K, better than guessing their median and 75% in order). So did an earlier version, whose cases guided its changes. It ran at its own doses, on flat faces, and is fitted to no case, but wasn't built blind to any. Growth counted, self-limited or not, at any temperature that the paper tried, unless one foreign solid stayed favoured. The figures are rev-vdW-DF2's. Its new cases are too few for a pass. Of 6 processes that grew the metal, it grew it in 3, but all of those are just old cases with one more dose. In 6 that grew an oxide or a nitride, it grew no metal, but nothing else either. For 7 precursors, its temperatures of decomposition were a mean 219 K from the published ones (42% of the absolute temperature; +162 K with its sign), or 120 K (23%; +40 K) if their carbon can become graphite, against 85 K for guessing their median. Many of the published ones are only upper bounds, and one is disputed. On the old cases, which are no test of the changes, it grew the metal in 19 of the 24 that did (RPBE in 4, and rev-vdW-DF2 in 2 if every adsorbate crowds every other), and wrongly in 3 of the 11 that didn't. It was off by 78 K (16%; +58 K) in 18 lowest reported temperatures of growth, against 47 K for guessing, and by 267 K (50%; +255 K) in 8 of decomposition, or 126 K (24%; +37 K) with graphite, against 86 K. Temperatures outside 50 to 650 °C count as those ends, and without graphite 9 of the 15 precursors didn't decompose below 650 °C. Most of the processes that grew the metal burn the ligands of Ru, Rh or Ir, and none confirms the model's growth from a chloride, or of a silicide or an aluminide.", "Against the tabulated enthalpies of 26 whole reactions of 12 precursors (halides, carbonyls and RuO₄), for each molecule of precursor, the mean absolute error was 1.57 eV (47% of the mean size) in rev-vdW-DF2, 1.59 (47%) in r²SCAN+rVV10, 1.94 (57%) in optB88-vdW and 1.76 (52%) in RPBE. Every one was too far uphill in every method, so the methods' spread doesn't show this error. VASP repeated three of them in all but RPBE, and was a further 0.05 to 0.36 eV uphill (2% to 13% of the error). In rev-vdW-DF2, 93 differences between them of over 0.3 eV (5.1 on average) were 15% off, and 95% had the right sign. So rev-vdW-DF2 missed our pass mark (0.5 eV and 15%). For 3 that burn two precursors' ligands, the mean absolute error was 5.53 eV (8.9% of the mean size) in rev-vdW-DF2, 4.46 (7.1%) in r²SCAN+rVV10, 5.67 (9.1%) in optB88-vdW and 4.88 (7.8%) in RPBE. So rev-vdW-DF2 missed our pass mark (the same).", "Against 15 barriers of small molecules on Ru, Rh, Ir and NiAl, derived from measurements (three are those of functionals that match molecular beams, one of them RPBE), the mean absolute error was 0.41 eV (46% of the mean size) in rev-vdW-DF2, 0.50 (55%) in r²SCAN+rVV10, 0.35 (39%) in optB88-vdW and 0.16 (18%) in RPBE. On average rev-vdW-DF2 put the 7 from the gas 0.56 eV (77%) too low, the 5 splittings on the surface 0.29 eV (31%) too low and the 3 recombinations 0.28 eV (22%) too high. In rev-vdW-DF2, 29 differences between them of over 0.2 eV (0.87 on average) were 58% off, and 86% had the right sign. So rev-vdW-DF2 missed our pass mark (0.2 eV and 25%, with differences under 50% off and 85% right in sign). RPBE met it. Trends between faces are barely tested. No measured case had a halogen, a precursor or a large ligand, or was on Mo or a silicide.", "Against 9 binding energies of H, O and small molecules on Ru, Rh and Ir, derived from measurements, the mean absolute error was 0.33 eV (29% of the mean size) in rev-vdW-DF2, 0.49 (43%) in r²SCAN+rVV10, 0.33 (29%) in optB88-vdW and 0.29 (25%) in RPBE. In rev-vdW-DF2, all of them were too strong. RPBE's error is mostly that of NH₃ and two alkanes, which it binds too weakly or not at all. In rev-vdW-DF2, 7 differences between them of over 0.2 eV (0.61 on average) were 25% off, and 100% had the right sign. So rev-vdW-DF2 missed our pass mark (0.2 eV and 25%, with differences under 50% off and 85% right in sign). Trends between faces are barely tested. No measured case had a halogen, a precursor or a large ligand, or was on Mo or a compound."], "this_network": {"fragments": 54, "steps": {"with a saddle": 85}, "layers": 15}, "how_steps_are_given": "Each functional's list is the reaction energy and the barrier (electronic, in eV), and log10 of the rate constant per second at 200, 300 and 400 °C. All are for the bare face, and count from reactants that lie apart, so crowding changes them. A rate is the constant times each reactant's coverage, and a landing's is for one site at its dose's pressure. The bonds and the prefactor are rev-vdW-DF2's, and the prefactor goes with the electronic barrier at 300 °C. The lists of fastest steps rank only scissions, chosen transfers and desorption, and not additions or most other reverse steps, which may be faster.", "cycle": {"simulation": "rev-vdW-DF2's at 75 °C", "outcome": "self-limited growth, off the film's composition, with solid C favoured", "its last cycle's balance for each Ni atom, to two figures, without traces but with side reactions, which an endless supply of gas can make huge": "Ni(Me-amd)2(g) + 0.046 [Al(CH3)3]2(g) + 1.5 Al(CH3)3(g) → Ni(s) + 1.6 Al(Me-amd)(CH3)2(g) + 0.19 HMe-amd(g) + 0.25 CH3NC(CH3)NCH2(g) + 0.048 C2H4(g) + 0.49 C2H2(g) + 0.81 H2(g) + 0.49 CH4(g)", "route": "One closed route along that cycle's net flows, for one unit of Ni. Others run beside it, so its net reaction needn't be the balance.", "net": {"reaction": "Ni(Me-amd)2(g) + 2 Al(CH3)3(g) → Ni(s) + 2 Al(Me-amd)(CH3)2(g) + 1/3 C2H2(g) + 4/3 CH4(g)", "electronic energy, and free energy at 200, 300 and 400 °C with each gas at 1 bar, in eV": {"rev-vdW-DF2": [-3.78, -3.9, -3.93, -3.96], "r²SCAN+rVV10": [-3.91, -4.03, -4.06, -4.09], "optB88-vdW": [-3.79, -3.91, -3.95, -3.98], "RPBE": [-3.51, -3.64, -3.67, -3.7]}, "agreement": "The functionals agree on the sign at 300 °C, where they differ by up to 0.39 eV, or 10% of its mean size.", "by_other_methods": {"about": "Enthalpy at 298 K, partly from measurement. The gases and the solid's free atoms are in each method, in Gaussians, with rev-vdW-DF2's vibrations. The atoms condense by their elements' measured enthalpies of sublimation (CRC Handbook, 2000), and a compound forms from its elements in rev-vdW-DF2. It has no spin–orbit coupling, whose lowering of a heavy atom would put deposition further downhill. No rate or simulation uses it. Against the tabulated enthalpies of 12 reductions of gaseous halides and oxides by H₂, the mean absolute error was 0.46 eV (20% of the mean size) in ωB97M-V, 0.55 (23%) in ωB97M(2) and 0.35 (15%) in CCSD(T). So ωB97M-V missed our pass mark (0.5 eV and 15%). On the 26 reactions by which the slabs' methods were checked, the mean absolute error was 0.72 eV (21% of the mean size) in ωB97M-V, 0.85 (25%) in ωB97M(2) and 0.32 (9.4%) in CCSD(T). On the 3 that burn ligands, the mean absolute error was 1.68 eV (2.7% of the mean size) in ωB97M-V, 1.68 (2.7%) in ωB97M(2) and 0.32 (2.1%) in CCSD(T) (on the 1 that gave a value). No scored case had Rh or Ir. The double hybrid ωB97M(2) can break down on Ni and Co complexes: it gives 4.0 eV for Ni(CO)4 → Ni + 4 CO, over twice CCSD(T)'s 1.9. No scored case had Co.", "enthalpy_at_25_°C_eV": {"CCSD(T)": -3.58, "ωB97M-V": -4.12, "ωB97M(2)": -3.2}}}, "doses": [{"dose": "Ni(Me-amd)2", "sum": "Ni(Me-amd)2(g) + 2 Al(CH3)2* + 1/3 C2H2* → Ni(s) + 2 Al(Me-amd)(CH3)2(g) + 1/3 C2H2(g)", "steps": [{"step": "Ni(Me-amd)2(g) → Ni(Me-amd)2*", "rev-vdW-DF2": [-3.33, 0.0, 3.7, 3.7, 3.7], "r²SCAN+rVV10": [-3.45, 0.0, 3.7, 3.7, 3.7], "optB88-vdW": [-3.51, 0.0, 3.7, 3.7, 3.7], "RPBE": [-0.98, 0.0, 3.7, 3.2, 2.1]}, {"step": "Ni(Me-amd)2* → Ni(Me-amd)* + Me-amd*", "rev-vdW-DF2": [-0.01, 0.42, 8.2, 9.0, 9.5], "r²SCAN+rVV10": [0.05, 0.49, 7.5, 8.4, 9.0], "optB88-vdW": [-0.05, 0.39, 8.6, 9.3, 9.8], "RPBE": [-0.51, 0.38, 8.7, 9.4, 9.9], "bonds_at_the_saddle": "Ni–N 3.11 Å", "log10_prefactor": 12.7}, {"step": "Ni(Me-amd)* → Ni* + Me-amd*", "rev-vdW-DF2": [0.23, 0.43, 7.6, 8.4, 9.0], "r²SCAN+rVV10": [0.32, 0.49, 7.1, 8.0, 8.6], "optB88-vdW": [0.21, 0.44, 7.5, 8.4, 8.9], "RPBE": [0.38, 0.78, 3.9, 5.4, 6.4], "bonds_at_the_saddle": "Ni–N 3.21 Å", "log10_prefactor": 12.2}, {"step": "Al(CH3)2* + Me-amd* → Al(Me-amd)(CH3)2*", "times": "2", "rev-vdW-DF2": [-0.18, 0.14, 9.3, 9.6, 9.8], "r²SCAN+rVV10": [-0.17, 0.12, 9.6, 9.8, 9.9], "optB88-vdW": [-0.22, 0.14, 9.3, 9.6, 9.8], "RPBE": [0.17, 0.47, 5.8, 6.7, 7.3], "bonds_at_the_saddle": "Al–N 2.99 Å", "log10_prefactor": 10.8}, {"step": "Al(Me-amd)(CH3)2* → Al(Me-amd)(CH3)2(g)", "times": "2", "rev-vdW-DF2": [1.38, 1.38, 7.0, 9.3, 11.0], "r²SCAN+rVV10": [1.54, 1.54, 5.2, 7.9, 9.7], "optB88-vdW": [1.47, 1.47, 5.9, 8.5, 10.3], "RPBE": [-0.41, 0.0, 13.0, 13.1, 13.1], "log10_prefactor": 21.4}, {"step": "C2H2* → C2H2(g)", "times": "1/3", "rev-vdW-DF2": [2.15, 2.15, -5.3, -1.4, 1.3], "r²SCAN+rVV10": [2.46, 2.46, -8.5, -4.1, -1.0], "optB88-vdW": [2.06, 2.06, -4.3, -0.6, 2.0], "RPBE": [1.46, 1.46, 2.0, 4.6, 6.5], "log10_prefactor": 17.5}, {"step": "Ni* → Ni(s)", "reaction_energy_eV": {"rev-vdW-DF2": -0.96, "r²SCAN+rVV10": -1.2, "optB88-vdW": -0.92, "RPBE": -0.87}}]}, {"dose": "Al(CH3)3", "sum": "2 Al(CH3)3(g) → 2 Al(CH3)2* + 4/3 CH4(g) + 1/3 C2H2*", "steps": [{"step": "Al(CH3)3(g) → Al(CH3)3*", "times": "2", "rev-vdW-DF2": [-0.91, 0.0, 5.0, 4.9, 4.9], "r²SCAN+rVV10": [-1.08, 0.0, 5.0, 4.9, 4.9], "optB88-vdW": [-0.93, 0.0, 5.0, 4.9, 4.9], "RPBE": [0.05, 0.05, -0.9, -0.6, -0.3]}, {"step": "Al(CH3)3* → Al(CH3)2* + CH3*", "times": "2", "rev-vdW-DF2": [-0.11, 0.13, 11.9, 12.1, 12.2], "r²SCAN+rVV10": [-0.26, 0.06, 12.5, 12.6, 12.7], "optB88-vdW": [0.0, 0.21, 11.0, 11.4, 11.6], "RPBE": [-0.08, 0.19, 11.2, 11.6, 11.8], "bonds_at_the_saddle": "Al–C 2.90 Å", "log10_prefactor": 13.2}, {"step": "CH3* → CH2* + H*", "times": "2/3", "rev-vdW-DF2": [0.4, 0.87, 5.1, 6.5, 7.5], "r²SCAN+rVV10": [0.36, 0.89, 5.0, 6.4, 7.5], "optB88-vdW": [0.43, 0.92, 4.6, 6.1, 7.2], "RPBE": [0.53, 0.96, 4.2, 5.8, 6.9], "bonds_at_the_saddle": "C–H 1.88 Å", "log10_prefactor": 14.2}, {"step": "CH2* → CH* + H*", "times": "2/3", "rev-vdW-DF2": [-0.35, 0.29, 10.6, 11.1, 11.4], "r²SCAN+rVV10": [-0.42, 0.27, 10.8, 11.2, 11.5], "optB88-vdW": [-0.31, 0.34, 10.1, 10.6, 11.0], "RPBE": [-0.32, 0.3, 10.5, 11.0, 11.3], "bonds_at_the_saddle": "C–H 1.61 Å", "log10_prefactor": 13.6}, {"step": "CH3* + H* → CH4*", "times": "4/3", "rev-vdW-DF2": [-0.58, 0.78, 5.3, 6.8, 7.9], "r²SCAN+rVV10": [-0.33, 0.97, 3.2, 5.1, 6.5], "optB88-vdW": [-0.72, 0.74, 5.7, 7.1, 8.2], "RPBE": [-1.03, 0.64, 6.8, 8.1, 9.0], "bonds_at_the_saddle": "C–H 1.61 Å", "log10_prefactor": 13.7}, {"step": "CH4* → CH4(g)", "times": "4/3", "rev-vdW-DF2": [0.11, 0.11, 11.7, 11.7, 11.7], "r²SCAN+rVV10": [0.12, 0.12, 11.6, 11.6, 11.6], "optB88-vdW": [0.15, 0.15, 11.3, 11.4, 11.4], "RPBE": [-0.05, 0.0, 13.0, 13.1, 12.9], "log10_prefactor": 12.7}, {"step": "2 CH* → C2H2*", "times": "1/3", "rev-vdW-DF2": [-0.52, 0.97, 2.6, 4.4, 5.7], "r²SCAN+rVV10": [-0.52, 1.05, 1.7, 3.7, 5.1], "optB88-vdW": [-0.5, 0.96, 2.7, 4.5, 5.8], "RPBE": [-0.55, 0.98, 2.5, 4.3, 5.6], "bonds_at_the_saddle": "C–C 2.20 Å", "log10_prefactor": 13.0}]}]}, "competing_reactions": {"fastest_steps_of_each_reactant_and_ligand": {"Ni(Me-amd)2*": [{"step": "Ni(Me-amd)2* → Ni(Me-amd)* + Me-amd*", "values": "as above"}, {"step": "Ni(Me-amd)2* → Ni(CH3NC(CH3)NCH2)(Me-amd)* + H*", "rev-vdW-DF2": [0.32, 1.11, 1.9, 3.7, 5.0], "r²SCAN+rVV10": [0.07, 0.97, 3.4, 4.9, 6.0], "optB88-vdW": [0.48, 1.26, 0.3, 2.3, 3.8], "RPBE": [0.88, 1.54, -2.7, -0.1, 1.7], "bonds_at_the_saddle": "C–H 1.58 Å", "log10_prefactor": 13.4}, {"step": "Ni(Me-amd)2* + H* → Ni(Me-amd)* + HMe-amd*", "note": "Its top is the highest of several saddles.", "rev-vdW-DF2": [0.32, 1.16, 0.4, 2.4, 3.9], "r²SCAN+rVV10": [0.37, 1.25, -0.6, 1.7, 3.3], "optB88-vdW": [0.34, 1.24, -0.5, 1.7, 3.3], "RPBE": [0.22, 1.4, -2.2, 0.3, 2.1], "bonds_at_the_saddle": "Ni–N 1.98 Å, N–H 1.42 Å", "log10_prefactor": 12.6}, {"step": "Ni(Me-amd)2* → Ni(Me-amd)2(g)", "rev-vdW-DF2": [3.33, 3.33, -13.2, -7.2, -3.0], "r²SCAN+rVV10": [3.45, 3.45, -14.4, -8.2, -3.8], "optB88-vdW": [3.51, 3.51, -15.0, -8.7, -4.3], "RPBE": [0.98, 0.98, 11.9, 13.1, 13.1], "log10_prefactor": 22.1}], "Al(CH3)3*": [{"step": "Al(CH3)3* → Al(CH3)2* + CH3*", "values": "as above"}, {"step": "Al(CH3)3* → Al(CH3)3(g)", "rev-vdW-DF2": [0.91, 0.91, 8.6, 10.2, 11.2], "r²SCAN+rVV10": [1.08, 1.08, 6.8, 8.6, 9.9], "optB88-vdW": [0.93, 0.93, 8.4, 10.0, 11.0], "RPBE": [-0.05, 0.0, 13.0, 13.1, 13.1], "log10_prefactor": 18.2}], "Me-amd*": [{"step": "Me-amd* → CH3NC(CH3)NCH2* + H*", "rev-vdW-DF2": [0.25, 1.07, 2.5, 4.3, 5.5], "r²SCAN+rVV10": [0.05, 0.94, 4.0, 5.5, 6.5], "optB88-vdW": [0.39, 1.22, 1.0, 3.0, 4.4], "RPBE": [0.58, 1.4, -0.9, 1.4, 3.1], "bonds_at_the_saddle": "C–H 1.57 Å", "log10_prefactor": 13.7}], "CH3*": [{"step": "CH3* → CH2* + H*", "values": "as above"}, {"step": "CH3* → CH3(g)", "rev-vdW-DF2": [1.69, 1.69, -0.5, 2.4, 4.4], "r²SCAN+rVV10": [1.69, 1.69, -0.6, 2.4, 4.4], "optB88-vdW": [1.59, 1.59, 0.5, 3.3, 5.2], "RPBE": [1.12, 1.12, 5.5, 7.4, 8.7], "log10_prefactor": 17.2}]}, "the_precursor_alone": {"about": "One dose and purge of the precursor on the clean face at 400 °C, in rev-vdW-DF2's simulation.", "gases_given_off_less_taken_up_per_nm2": {"CH3NC(CH3)NCH2(g)": 9600, "H2(g)": 7700, "Ni(Me-amd)2(g)": -6400, "HCN(g)": 3000, "CH3NCCH2(g)": 1500, "CH3CHNCH3(g)": 1500, "HMe-amd(g)": 300}, "left_on_each_nm2": {"CN*": 4.9, "Ni*": 1.7, "N*": 0.22}, "one_of_its_routes": "Ni(Me-amd)2(g) → Ni(s) + 2 CH3NC(CH3)NCH2(g) + H2(g)", "steps": [{"step": "Ni(Me-amd)2(g) → Ni(Me-amd)2*", "values": "as above"}, {"step": "Ni(Me-amd)2* → Ni(Me-amd)* + Me-amd*", "values": "as above"}, {"step": "Ni(Me-amd)* → Ni* + Me-amd*", "values": "as above"}, {"step": "Me-amd* → CH3NC(CH3)NCH2* + H*", "times": "2", "values": "as above"}, {"step": "CH3NC(CH3)NCH2* → CH3NC(CH3)NCH2(g)", "times": "2", "rev-vdW-DF2": [2.4, 2.4, -5.7, -1.4, 1.6], "r²SCAN+rVV10": [2.71, 2.71, -9.0, -4.2, -0.7], "optB88-vdW": [2.41, 2.41, -5.8, -1.5, 1.5], "RPBE": [0.96, 0.96, 9.6, 11.2, 12.4], "log10_prefactor": 19.7}, {"step": "2 H* → H2*", "note": "Its top is the highest of several saddles.", "rev-vdW-DF2": [0.57, 0.78, 5.4, 6.9, 7.9], "r²SCAN+rVV10": [0.86, 0.87, 4.4, 6.1, 7.3], "optB88-vdW": [0.44, 0.78, 5.5, 7.0, 8.0], "RPBE": [0.36, 0.74, 5.8, 7.3, 8.3], "bonds_at_the_saddle": "H–H 1.26 Å", "log10_prefactor": 13.8}, {"step": "H2* → H2(g)", "rev-vdW-DF2": [0.04, 0.04, 11.8, 11.7, 11.6], "r²SCAN+rVV10": [0.04, 0.04, 11.8, 11.7, 11.6], "optB88-vdW": [0.05, 0.05, 11.6, 11.6, 11.5], "RPBE": [-0.01, 0.0, 12.3, 12.1, 11.9], "log10_prefactor": 12.0}, {"step": "Ni* → Ni(s)", "values": "as above"}]}, "by_thermodynamics": {"about": "Each reactant's most favourable overall reaction by itself or with the film, whatever its rate, among the calculated solids and this network's gases, by rev-vdW-DF2's free energy at 300 °C.", "Ni(Me-amd)2": {"reaction": "23/2 NiAl(s) + Ni(Me-amd)2(g) → 5/2 Ni5Al3(s) + 4 AlN(s) + 7/2 C(s) + 9/2 CH4(g)", "electronic energy, and free energy at 200, 300 and 400 °C with each gas at 1 bar, in eV": {"rev-vdW-DF2": [-12.3, -13.9, -14.15, -14.4], "r²SCAN+rVV10": [-12.71, -14.31, -14.57, -14.81], "optB88-vdW": [-13.36, -14.96, -15.22, -15.46], "RPBE": [-10.34, -11.93, -12.19, -12.44]}, "agreement": "The functionals agree on the sign at 300 °C, where they differ by up to 3.03 eV, or 22% of its mean size."}, "Al(CH3)3": {"reaction": "2 NiAl(s) + Al(CH3)3(g) → Ni2Al3(s) + 3/4 C(s) + 9/4 CH4(g)", "electronic energy, and free energy at 200, 300 and 400 °C with each gas at 1 bar, in eV": {"rev-vdW-DF2": [-1.76, -2.04, -2.1, -2.16], "r²SCAN+rVV10": [-1.78, -2.06, -2.12, -2.18], "optB88-vdW": [-1.71, -1.98, -2.04, -2.1], "RPBE": [-1.58, -1.86, -1.92, -1.98]}, "agreement": "The functionals agree on the sign at 300 °C, where they differ by up to 0.20 eV, or 10% of its mean size."}}, "decomposition_in_the_gas": {"method": "Single points in Gaussian bases in our DFT code, on PBE0-D3(BJ) structures, for the single steps that a search with the learned potential OrbMol-v2 found likeliest. Saddles have transition-state theory's rates, and bonds that break without one a ceiling, from rejoining at every collision. The rates are for 10 Pa of the vapour in 100 Pa of N2, and are forward ones alone, so less is lost where the products rejoin. Surfaces, chains and routes of several steps aren't counted, and can be far faster. Against 5 measured rates of silanes' and aluminium alkyls' eliminations at high pressure, the rates were off by a mean factor of 18.1 in ωB97M-V, 19.8 in PBE0-D3(BJ) and 86.0 in r²SCAN-D4. As free-energy barriers, in ωB97M-V, 8 differences between them of over 0.2 eV (0.68 on average) were 29% off, and 100% had the right sign. So ωB97M-V missed our pass mark (tenfold, with differences under 50% off and 85% right in sign). No transition metal's rate was checked, nor the slowing at low pressure. These rates aren't in the simulation.", "Ni(Me-amd)2": {"fastest_at_400_°C": "Ni(Me-amd)2 → NiH(Me-amd) + CH3NC(CH3)NCH2", "doubts": ["Some of these results are doubtful; see the notes after them."], "log10 of a ceiling on the calculated channels' forward rate per second at 200, 300 and 400 °C": {"ωB97M-V": [-7.4, -2.3, 1.3], "PBE0-D3(BJ)": [-8.8, -3.4, 0.4], "r²SCAN-D4": [-7.5, -3.5, -0.3], "ωB97M(2)": [-10.5, -4.7, -1.8], "CCSD(T)": [-9.3, -5.1, -1.8]}, "notes_on_the_results": {"doubts": ["The fastest channel, Ni(Me-amd)2 → NiH(Me-amd) + CH3NC(CH3)NCH2, needs a change of spin, so its real rate may be lower by many powers of ten.", "ωB97M-V's energy of Ni(Me-amd)2 → NiH(Me-amd) + CH3NC(CH3)NCH2 is 43 kJ/mol below CCSD(T)'s 326 (both electronic), so the main value is unsure.", "The energy of Ni(Me-amd)2 → NiH(Me-amd) + CH3NC(CH3)NCH2 by ωB97M(2) lies 43 kJ/mol outside the other functionals' 283 to 305 (all electronic). Either side may be wrong."]}}, "Al(CH3)3": {"fastest_at_400_°C": "Al(CH3)3 → Al(CH3)2 + CH3", "log10 of a ceiling on the calculated channels' forward rate per second at 200, 300 and 400 °C": {"ωB97M-V": [-21.6, -14.8, -9.9], "PBE0-D3(BJ)": [-18.9, -12.6, -8.1], "r²SCAN-D4": [-17.6, -11.4, -7.1], "ωB97M(2)": [-21.1, -14.3, -9.6], "CCSD(T)": [-20.3, -13.7, -9.0]}}}}, "simulated_growth": {"about": "Simulated every 25 °C. Growth is the metal's atoms a nm² in the last cycle, and counts from 0.15. It's unlimited, as in chemical vapour deposition, if it's over 30 or if a dose of the precursor by itself still deposits over a quarter as much after 200 to 1,900 s of it, on the shared steps, which lack any traps or routes that this cycle's add. That deposit may then still be changing, by tenfold or more. What one reactant deposits otherwise is named at about that share, and etching is a net loss of the metal. Such rates assume an endless supply of gas. Self-limited growth needn't be saturated, since the cycle may clear the residues that stop a reactant by itself. A window is where growth is self-limited, the metal's share of the deposit is within 9 at.% of the film's, the precursor doesn't go on depositing with its residues, and no foreign solid is named. One is named only if it's favoured at the end of every dose (in unlimited growth, of the precursor's), among the elements and the incomplete set of compounds, nearly all binary, that were calculated. The face also has to hold over one atom a nm² of each of its foreign elements, even if only in whole ligands, so a solid may be favoured within a window too. Of several, the one that gains most for each of its atoms is named, though another may be more stable. Where the cycles swing, and no solid passes that test in all of them, one that passes it in over half of them is named. All four functionals put every checked deposition from a halide, a carbonyl or RuO4 too far uphill, by about half of its enthalpy's mean size, so a lack of growth, or etching, may be false even where they agree.", "doubt": "Any metal from the precursor by itself grows at this compound face's rates, though it would soon cover the face, so such growth may be false. As the precursor lands, a ligand already lets go of much of its hold on the metal, so its binding includes that, and its first barriers aren't those of the whole molecule. Whether a search finds such a form is partly chance, and can make similar precursors' binding differ by over 2 eV. The precursor's carbon has no sink in the model's main runs, so any that stays shuts the face, and limits the growth by assumption. A lack of deposition by the precursor alone, or a window's upper end, is therefore no sign that it's stable. In the other limit, if its carbon can also become graphite with no barrier, which may be too easy, the precursor alone first goes on depositing at 75 °C in rev-vdW-DF2. Only bare C atoms and chains become graphite, so any other fragments can jam the face, and delay that by over 100 K. At 175 °C in rev-vdW-DF2 the cycles don't settle, but swing, and their mean is given. Such swings need the model's uniform layer, and may not be real.", "rev-vdW-DF2": {"°C": [100, 150, 200, 250, 300, 350, 400], "Ni in a cycle": [2.1, 24, 830, 4300, 8500, 0, 0], "Al in a cycle": [0, 0, 0.21, 2.6, 17, 0.15, 0.71], "Ni from the precursor alone, with no sink for its carbon": [0.73, 17, 800, 3800, 6700, 6100, 5500], "Ni from the precursor alone, if its residues can form solids, and its carbon graphite, with no barrier": [0.73, 17, 800, 3800, 6200, 3600, 3200], "atoms from Al(CH3)3 alone, in one dose after a long exposure of the clean face": [0, 0, 0, 0.16, 1.3, 0.1, 0.07], "still_changing_in_the_last_cycle": "400 to 650 °C", "where_the_layer_swings_from_cycle_to_cycle_so_that_the_last_ones'_mean_is_given": "175 to 225 °C", "C left in broken ligands by its first dose": [5.2, 4.1, 4.9, 5.3, 5.4, 5.1, 4.9]}, "r²SCAN+rVV10": {"outcomes": {"50 °C": "no growth of NiAl, with solid C favoured", "75 to 150 °C": "self-limited growth, off the film's composition, with solid C favoured", "175 to 325 °C": "no growth of NiAl, with solid C favoured", "350 to 375 °C": "no growth of NiAl, with solid C favoured; the co-reactant by itself, from the clean face, goes on depositing its own metal", "400 to 425 °C": "the cycles deposit an excess of the co-reactant's metal, with solid C favoured", "450 °C": "the cycles deposit an excess of the co-reactant's metal, with solid C favoured; the co-reactant by itself, from the clean face, goes on depositing its own metal", "475 °C": "no growth of NiAl, with solid C favoured; the co-reactant by itself, from the clean face, goes on depositing its own metal", "500 to 625 °C": "the cycles deposit an excess of the co-reactant's metal, with solid C favoured; the co-reactant by itself, from the clean face, goes on depositing its own metal", "650 °C": "the cycles deposit an excess of the co-reactant's metal, with solid C favoured"}, "°C": [100, 150, 200, 250, 300, 350, 400], "Ni in a cycle": [0.17, 0.57, 0, 0.04, 0, 0, 0], "Al in a cycle": [0, 0, 0, 0.026, 0.039, 0.31, 1.6], "Ni from the precursor alone, with no sink for its carbon": [0, 0, 0, 0.013, 0.14, 1.3, 9.9], "Ni from the precursor alone, if its residues can form solids, and its carbon graphite, with no barrier": [0, 0, 0, 0.013, 0.14, 1.3, 9.8], "atoms from Al(CH3)3 alone, in one dose after a long exposure of the clean face": [0, 0, 0, 0, 0.028, 0.19, 0.07], "still_changing_in_the_last_cycle": "150, 300 to 325, 400 to 475 and 650 °C", "earlier_cycles_that_did_grow_where_the_last_doesn't,_if_ten_or_more": {"175 °C": 44, "275 °C": 69, "300 °C": 20}, "C left in broken ligands by its first dose": [6.7, 6.8, 6.8, 6.7, 6.6, 6.5, 6.6], "at_50_°C_where_the_cycles_give_no_growth": {"left_on_each_nm2": {"CN*": 4.0, "Al(CH3)2*": 3.1, "C2H2*": 1.7, "Al(CH3)*": 0.39}, "most_limiting_step": "C2H2* → C2H2(g), in the dose and purge of Al(CH3)3. Its barrier on the bare face is 2.46 eV. Made ten times faster both ways, it raises the growth a few cycles later from 0.031 to 0.33, the most of 14 tried that pile up no residue. Over the last 20 of 200 more cycles the mean growth is 0.29 with that haste, and 0.03 without."}}, "optB88-vdW": {"°C": [100, 150, 200, 250, 300, 350, 400], "Ni in a cycle": [2.3, 1.9, 9.2, 600, 5100, 23000, 56000], "Al in a cycle": [0, 0, 0.12, 2.5, 20, 170, 780], "Ni from the precursor alone, with no sink for its carbon": [0.13, 0.77, 18, 690, 4900, 19000, 46000], "Ni from the precursor alone, if its residues can form solids, and its carbon graphite, with no barrier": [0.13, 0.77, 19, 690, 4700, 17000, 40000], "atoms from Al(CH3)3 alone, in one dose after a long exposure of the clean face": [0, 0, 0.029, 0.022, 0.027, 0.076, 0.48], "still_changing_in_the_last_cycle": "100 and 450 to 650 °C", "C left in broken ligands by its first dose": [0.29, 3.3, 3.5, 3.4, 2.5, 2.0, 1.4]}, "RPBE": {"outcomes": {"50 to 150 °C": "no growth of NiAl, with solid C favoured", "175 to 450 °C": "unlimited growth, off the film's composition, with solid C favoured", "475 °C": "unlimited growth, with solid C favoured; the co-reactant by itself, from the clean face, goes on depositing its own metal", "500 to 650 °C": "the cycles deposit an excess of the co-reactant's metal, with solid C favoured; the co-reactant by itself, from the clean face, goes on depositing its own metal"}, "°C": [100, 150, 200, 250, 300, 350, 400], "Ni in a cycle": [0.031, 0.067, 0.66, 2.5, 7.1, 4.0, 2.0], "Al in a cycle": [0, 0, 0, 0, 0, 0, 0.015], "Ni from the precursor alone, with no sink for its carbon": [0, 0.015, 0.42, 2.5, 7.1, 4.0, 2.0], "Ni from the precursor alone, if its residues can form solids, and its carbon graphite, with no barrier": [0, 0.015, 0.42, 2.5, 7.1, 4.0, 2.0], "atoms from Al(CH3)3 alone, in one dose after a long exposure of the clean face": [0, 0, 0, 0, 0.013, 0.1, 0.077], "still_changing_in_the_last_cycle": "500 to 650 °C", "C left in broken ligands by its first dose": [0, 0, 0, 0, 0, 0, 0], "at_150_°C_where_the_cycles_give_no_growth": {"left_on_each_nm2": {"Al(Me-amd)*": 2.2, "Me-amd*": 0.96}, "most_limiting_step": "Me-amd* → CH3NC(CH3)NCH2* + H*, in the dose and purge of Al(CH3)3. Its barrier on the bare face is 1.40 eV. Made ten times faster both ways, it raises the growth a few cycles later from 0.067 to 0.32, the most of 14 tried that pile up no residue. Over the last 20 of 200 more cycles the mean growth is 0.33 with that haste, and 0.064 without."}}, "rev-vdW-DF2, if every adsorbate crowds every other": {"50 °C": "no growth of NiAl, with solid C favoured", "75 to 125 °C": "self-limited growth, off the film's composition, with solid C favoured", "150 to 650 °C": "unlimited growth, off the film's composition, with solid C favoured"}}, "one_simulated_cycle": {"about": "Cycle 100 of rev-vdW-DF2's simulation at 75 °C, on each nm². Only the largest amounts are given.", "doses": [{"dose": "Ni(Me-amd)2", "gases_given_off_less_taken_up": {"Ni(Me-amd)2(g)": -1.5, "C2H2(g)": 0.64, "Al(Me-amd)(CH3)2(g)": 0.5, "HMe-amd(g)": 0.28, "CH3NC(CH3)NCH2(g)": 0.22, "H2(g)": 0.2, "Al(CH3)3(g)": 0.055}, "left_after_its_purge": {"CN*": 5.5, "Al(Me-amd)(CH3)*": 1.5, "Me-amd*": 0.28, "CH3NC(CH3)NC*": 0.18, "Al(Me-amd)*": 0.13, "Ni*": 0.12}, "change_in_solids": {"Ni(s)": 1.5}}, {"dose": "Al(CH3)3", "gases_given_off_less_taken_up": {"Al(CH3)3(g)": -2.3, "Al(Me-amd)(CH3)2(g)": 1.9, "H2(g)": 1.0, "CH4(g)": 0.76, "CH3NC(CH3)NCH2(g)": 0.17, "C2H2(g)": 0.11, "C2H4(g)": 0.073}, "left_after_its_purge": {"CN*": 5.5, "Al(CH3)*": 1.7, "C2H2*": 0.67, "Al(CH3)2*": 0.47, "Ni*": 0.12}, "change_in_solids": {}}]}, "simulated_window_up_to_400_°C": {"rev-vdW-DF2": "none", "r²SCAN+rVV10": "none", "optB88-vdW": "none", "RPBE": "none", "agreement": "No functional has one.", "rev-vdW-DF2, if every adsorbate crowds every other": "none", "self-limited growth, without the window's other conditions": {"rev-vdW-DF2": "50 to 75 °C", "r²SCAN+rVV10": "75 to 150 °C", "optB88-vdW": "50 to 125 °C", "RPBE": "none"}}}